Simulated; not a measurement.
{"material": "amorphous SiO₂/largely crystalline HfO₂ with an oxide layer of 50% Ga and 50% Lu", "family": "dipole layers between amorphous silica and largely crystalline hafnia", "design": {"dopant": "Ga", "codopant": "Lu", "share": 50}, "added_cations_1e14_per_cm2": {"Ga": 3.63, "Lu": 3.63}, "method": "Learned potentials made this structure. NEP89 quenched the two films, and PET-MAD relaxed them, and then, with every mass set to 25 u, melted the middle of the stack at 5000 K, held it at 3200 K for 4.5 ps, cooled it to 1400 K in 9 ps and then to 100 K, and relaxed it. r²SCAN at 500 eV (PAW, Γ point, dipole correction) then relaxed it for up to 12 steps, towards 0.12 eV/Å. Atoms tagged 0 stayed where the potentials put them, and those tagged 2 moved as one body. The undoped stacks' and crystalline oxides' values were calculated beforehand in the DFT code, with the same PAW files. A threshold shift is the vacuum step of a blank, which is the same stack with a layer of HfO₂, less this stack's.", "check_against_measurements": "This method missed its check: for six elements, differences between mean shifts were 0.32 V off, where 0.25 was allowed and predicting no change gives 0.44. That supports a large change's direction, and not its size. The other quantities are unchecked. No measured shift was compared for Ga. No measured shift was compared for Lu.", "limits": "There is no silicon channel, gate metal or fixed charge, and the layer was put at the interface by hand. The potentials have no explicit long-range electrostatics. PET-MAD's energies favour large dipoles more than r²SCAN's do, so it probably exaggerates differences between layers. The slab's free faces can set its gap. The melt's height is fixed by an assumed volume for each oxide, which the added thickness mostly repeats.", "note": "This is one small glass. Its step scatters from glass to glass by 0.6 to 1.2 V, depending on the layer, so only the mean of many is a prediction. A state's shares are as the DFT code divides it among the atoms, and another division would give other shares.", "zero_of_the_shifts": "The blank only adds HfO₂ to HfO₂, which should shift nothing, yet its vacuum step lies 0.26 ± 0.05 V from that of the stack with no layer, for an unknown cause. So the zero of these shifts is unsure by about that much, and those from the blank were mostly more negative than the measured ones.", "threshold_shift_of_all_cells_V": {"mean": 0.022, "standard_error": 0.071, "cells": 127, "mean_from_the_stack_with_no_layer": 0.288}, "r2SCAN": {"vacuum_step_hafnia_less_silica_eV": -1.563, "slab_gap_eV": 3.971, "highest_filled_state_shares": {"O": 0.9, "Si": 0.01, "Hf": 0.05, "Lu": 0.04, "Ga": 0.0}, "lowest_empty_state_shares": {"O": 0.43, "Si": 0.01, "Hf": 0.51, "Lu": 0.01, "Ga": 0.05}, "threshold_shift_V": 0.595, "largest_force_left_eV_per_angstrom": 0.086, "dopants": {"Ga": {"effective_coordination_number": 3.86, "oxygen_bond_angstrom": 1.845, "share_of_its_oxygens_on_Si": 0.29, "share_of_its_oxygens_on_Hf": 0.57}, "Lu": {"effective_coordination_number": 5.24, "oxygen_bond_angstrom": 2.203, "share_of_its_oxygens_on_Si": 0.5, "share_of_its_oxygens_on_Hf": 0.6}}, "Si_O_Si_bridges": 41, "oxygens_on_one_Si": 14, "O_O_bonds": 0}, "structure_from_the_learned_potentials": {"cell_angstrom": [10.5, 10.5, 29.0], "elements": "O O O Si O O Si O O Si Si Si O O Si Si O Si O Si O Si Si Si O O Si O Si O O O Si Si O O Si O O Si O O Si O O O O O O O O O O Si O Si Si O O Si O O O O O O O O Si O O O O Hf Hf O O O O O O O O Hf Hf O O Hf O O O Hf O O O O Hf Hf O O O O Hf O Hf O O O Hf O Hf Hf O O O O O Hf Hf Hf O O O Hf Hf O O Hf O Hf O O O Hf O Hf O O O O Hf O Hf O Lu O O O O O O Ga O O O Lu Ga Ga Lu O Lu O Ga O", "tags": "01101111001111000100001000001101110101111011110100001100111001111000101021211221222121121211111111222211122221221211122112212211122222112112221111111111111111111111", "positions_angstrom": [[9.99, 1.163, 5.516], [6.34, 1.633, 10.616], [3.524, 9.403, 13.472], [6.334, 0.602, 7.306], [10.02, 8.264, 9.48], [7.528, 5.522, 12.531], [5.011, 2.757, 16.317], [0.369, 9.228, 11.571], [8.33, 4.993, 8.009], [7.31, 4.896, 9.273], [10.493, 1.665, 9.371], [3.622, 7.655, 9.486], [8.239, 9.92, 10.849], [0.981, 2.641, 10.201], [10.016, 8.405, 7.897], [2.273, 7.023, 7.126], [2.165, 5.665, 6.228], [7.356, 6.885, 11.598], [5.89, 4.426, 8.592], [10.462, 2.546, 6.306], [2.137, 4.033, 8.298], [7.879, 7.685, 6.083], [1.044, 4.683, 12.209], [8.198, 4.75, 6.392], [9.816, 9.944, 7.396], [5.176, 10.099, 6.754], [4.969, 8.501, 6.976], [7.59, 0.715, 6.288], [4.993, 2.397, 11.312], [7.073, 6.338, 10.084], [8.616, 7.689, 7.521], [3.732, 2.802, 10.242], [8.376, 4.163, 11.999], [9.449, 8.813, 10.886], [2.608, 6.528, 8.651], [7.923, 3.969, 10.448], [9.007, 10.452, 6.071], [1.311, 6.092, 13.073], [9.949, 4.525, 11.994], [7.573, 0.711, 10.044], [2.264, 0.37, 11.598], [3.49, 7.952, 6.532], [1.068, 6.268, 14.756], [8.836, 7.567, 11.702], [8.938, 1.601, 9.842], [4.529, 1.195, 12.318], [8.546, 9.016, 5.319], [7.878, 3.077, 13.049], [6.987, 0.029, 8.671], [0.841, 7.789, 7.176], [8.214, 6.169, 5.549], [1.482, 3.083, 5.945], [4.044, 7.079, 10.899], [3.257, 0.39, 12.853], [6.249, 7.796, 6.238], [5.566, 3.624, 7.194], [2.305, 3.557, 9.862], [6.393, 7.938, 12.378], [0.728, 0.228, 9.47], [2.477, 4.132, 6.713], [10.492, 2.224, 7.888], [5.294, 3.681, 12.206], [0.924, 4.756, 15.425], [2.578, 8.918, 9.821], [1.605, 3.476, 13.104], [5.664, 2.043, 7.506], [4.088, 3.887, 6.565], [4.992, 8.235, 8.565], [1.524, 9.881, 10.584], [6.736, 4.058, 6.145], [1.974, 4.81, 10.885], [9.41, 3.754, 5.962], [3.771, 0.192, 21.667], [8.677, 0.193, 19.376], [2.358, 5.448, 22.152], [5.276, 5.265, 19.661], [2.62, 8.76, 19.978], [8.979, 1.95, 23.631], [8.981, 8.946, 23.632], [2.674, 5.508, 20.079], [1.243, 0.199, 21.866], [6.494, 3.7, 21.867], [0.921, 8.95, 23.678], [4.123, 7.139, 19.518], [10.275, 0.198, 23.259], [8.576, 5.078, 15.365], [2.879, 6.858, 17.862], [2.359, 8.948, 22.152], [10.347, 7.201, 15.172], [8.98, 5.45, 23.634], [0.209, 4.074, 18.354], [9.063, 3.496, 19.551], [7.837, 1.994, 20.065], [5.457, 6.972, 17.948], [5.382, 3.538, 17.72], [6.009, 5.48, 16.112], [3.896, 0.204, 19.591], [4.364, 6.733, 16.057], [9.022, 7.193, 21.674], [3.729, 8.946, 23.625], [9.023, 0.194, 21.676], [0.92, 1.949, 23.68], [1.41, 8.643, 18.266], [7.653, 0.038, 17.789], [9.656, 3.727, 16.303], [6.495, 0.201, 21.866], [3.769, 3.696, 21.668], [1.241, 3.698, 21.864], [5.022, 7.198, 23.253], [8.132, 5.446, 19.886], [7.611, 8.95, 22.159], [2.357, 1.95, 22.151], [7.795, 8.854, 20.01], [6.168, 1.949, 23.68], [2.716, 3.783, 18.105], [4.816, 6.332, 14.064], [10.124, 9.212, 19.004], [5.022, 0.198, 23.252], [10.275, 3.698, 23.258], [1.452, 2.114, 18.31], [2.516, 2.055, 20.072], [1.244, 7.198, 21.866], [6.496, 7.2, 21.868], [4.144, 3.546, 19.56], [5.022, 3.698, 23.253], [6.169, 5.448, 23.681], [10.149, 1.695, 19.072], [2.202, 3.017, 14.901], [4.997, 9.127, 19.091], [7.609, 1.95, 22.158], [3.727, 1.947, 23.622], [3.729, 5.45, 23.623], [0.922, 5.447, 23.678], [10.274, 7.198, 23.258], [3.994, 3.746, 15.398], [9.074, 7.335, 19.473], [3.771, 7.194, 21.667], [0.397, 6.803, 18.727], [5.026, 1.777, 19.639], [9.02, 3.697, 21.676], [7.61, 5.449, 22.16], [6.169, 8.951, 23.68], [6.601, 5.229, 18.02], [8.171, 3.832, 17.785], [6.516, 8.842, 17.423], [1.587, 9.089, 16.432], [4.774, 8.67, 16.035], [4.248, 1.373, 16.578], [7.128, 0.194, 13.745], [8.118, 7.025, 17.663], [9.084, 2.152, 15.413], [7.025, 8.957, 13.758], [2.654, 1.149, 14.188], [1.042, 2.317, 16.345], [2.534, 6.864, 15.074], [3.214, 10.137, 15.758], [8.663, 6.853, 15.775], [7.662, 1.76, 14.401], [3.468, 7.308, 12.876], [2.359, 0.243, 18.217], [6.055, 4.552, 14.012], [6.266, 2.688, 15.273], [1.642, 5.374, 18.538], [7.464, 8.165, 15.322]]}, "structure_after_r2SCAN": {"cell_angstrom": [10.5, 10.5, 29.0], "elements": "O O O Si O O Si O O Si Si Si O O Si Si O Si O Si O Si Si Si O O Si O Si O O O Si Si O O Si O O Si O O Si O O O O O O O O O O Si O Si Si O O Si O O O O O O O O Si O O O O Hf Hf O O O O O O O O Hf Hf O O Hf O O O Hf O O O O Hf Hf O O O O Hf O Hf O O O Hf O Hf Hf O O O O O Hf Hf Hf O O O Hf Hf O O Hf O Hf O O O Hf O Hf O O O O Hf O Hf O Lu O O O O O O Ga O O O Lu Ga Ga Lu O Lu O Ga O", "tags": "01101111001111000100001000001101110101111011110100001100111001111000101021211221222121121211111111222211122221221211122112212211122222112112221111111111111111111111", "positions_angstrom": [[9.99, 1.163, 5.516], [6.483, 1.664, 10.534], [3.798, 9.182, 13.32], [6.334, 0.602, 7.306], [10.026, 8.218, 9.478], [7.724, 5.357, 12.481], [5.392, 2.382, 16.166], [0.333, 9.25, 11.558], [8.33, 4.993, 8.009], [7.31, 4.896, 9.273], [10.593, 1.578, 9.337], [3.667, 7.586, 9.474], [8.213, 9.83, 10.812], [1.096, 2.534, 10.168], [10.016, 8.405, 7.897], [2.273, 7.023, 7.126], [2.165, 5.665, 6.228], [7.435, 6.747, 11.623], [5.89, 4.426, 8.592], [10.462, 2.546, 6.306], [2.137, 4.033, 8.298], [7.879, 7.685, 6.083], [1.23, 4.479, 12.186], [8.198, 4.75, 6.392], [9.816, 9.944, 7.396], [5.176, 10.099, 6.754], [4.969, 8.501, 6.976], [7.59, 0.715, 6.288], [5.074, 2.265, 11.188], [7.094, 6.301, 10.103], [8.616, 7.689, 7.521], [3.829, 2.665, 10.108], [8.567, 4.02, 11.882], [9.445, 8.766, 10.882], [2.608, 6.528, 8.651], [8.032, 3.932, 10.355], [9.007, 10.452, 6.071], [1.519, 5.85, 13.066], [10.14, 4.349, 11.91], [7.652, 0.663, 10.015], [2.306, 0.257, 11.651], [3.49, 7.952, 6.532], [1.45, 6.003, 14.738], [8.866, 7.523, 11.739], [9.063, 1.482, 9.866], [4.701, 0.939, 12.07], [8.546, 9.016, 5.319], [8.048, 2.867, 12.861], [6.987, 0.029, 8.671], [0.841, 7.789, 7.176], [8.214, 6.169, 5.549], [1.482, 3.083, 5.945], [4.201, 6.882, 10.782], [3.474, 0.171, 12.735], [6.249, 7.796, 6.238], [5.566, 3.624, 7.194], [2.406, 3.454, 9.808], [6.408, 7.726, 12.416], [0.867, 0.151, 9.408], [2.477, 4.132, 6.713], [10.492, 2.224, 7.888], [5.302, 3.504, 12.157], [1.369, 4.498, 15.449], [2.629, 8.8, 9.941], [1.781, 3.241, 13.056], [5.664, 2.043, 7.506], [4.088, 3.887, 6.565], [4.992, 8.235, 8.565], [1.557, 9.809, 10.605], [6.736, 4.058, 6.145], [2.158, 4.668, 10.876], [9.41, 3.754, 5.962], [4.251, -0.304, 21.449], [9.158, -0.288, 19.173], [2.839, 4.952, 21.934], [5.717, 4.834, 19.491], [3.062, 8.292, 19.773], [9.46, 1.454, 23.414], [9.461, 8.45, 23.415], [3.118, 5.024, 19.854], [1.724, -0.297, 21.649], [6.975, 3.204, 21.649], [1.402, 8.454, 23.461], [4.558, 6.701, 19.331], [10.755, -0.298, 23.041], [9.032, 4.71, 15.155], [3.32, 6.434, 17.664], [2.84, 8.452, 21.934], [10.741, 6.914, 15.221], [9.46, 4.954, 23.416], [0.65, 3.595, 18.233], [9.492, 3.012, 19.336], [8.297, 1.495, 19.859], [5.89, 6.563, 17.786], [5.809, 3.151, 17.555], [6.444, 5.113, 15.954], [4.343, -0.225, 19.375], [4.79, 6.382, 15.918], [9.503, 6.697, 21.456], [4.21, 8.45, 23.407], [9.503, -0.302, 21.458], [1.401, 1.454, 23.462], [1.855, 8.181, 18.044], [8.147, -0.397, 17.582], [10.054, 3.344, 16.108], [6.976, -0.295, 21.648], [4.25, 3.2, 21.451], [1.722, 3.202, 21.646], [5.503, 6.702, 23.036], [8.578, 4.965, 19.692], [8.091, 8.454, 21.942], [2.838, 1.454, 21.933], [8.244, 8.37, 19.786], [6.649, 1.453, 23.462], [3.145, 3.329, 17.88], [5.176, 5.985, 13.962], [10.578, 8.712, 18.808], [5.502, -0.298, 23.034], [10.755, 3.202, 23.04], [1.887, 1.649, 18.095], [2.965, 1.588, 19.85], [1.725, 6.702, 21.648], [6.976, 6.704, 21.65], [4.583, 3.11, 19.346], [5.503, 3.202, 23.035], [6.65, 4.952, 23.463], [10.596, 1.21, 18.846], [2.56, 2.771, 14.78], [5.447, 8.697, 18.933], [8.09, 1.454, 21.94], [4.208, 1.451, 23.404], [4.21, 4.954, 23.406], [1.403, 4.952, 23.46], [10.755, 6.702, 23.04], [4.401, 3.404, 15.259], [9.54, 6.856, 19.267], [4.252, 6.698, 21.449], [0.845, 6.32, 18.507], [5.472, 1.34, 19.438], [9.5, 3.201, 21.458], [8.09, 4.953, 21.942], [6.65, 8.455, 23.462], [7.036, 4.815, 17.849], [8.598, 3.394, 17.576], [6.978, 8.422, 17.302], [2.002, 8.703, 16.237], [5.21, 8.339, 15.859], [4.617, 1.022, 16.48], [7.401, -0.095, 13.635], [8.534, 6.579, 17.495], [9.515, 1.841, 15.084], [7.213, 8.686, 13.766], [3.033, 0.914, 14.124], [1.409, 1.965, 16.162], [2.946, 6.567, 14.944], [3.611, 9.805, 15.604], [9.029, 6.47, 15.603], [8.02, 1.481, 14.184], [3.876, 7.078, 12.797], [2.797, -0.222, 18.001], [6.326, 4.182, 13.899], [6.642, 2.311, 15.137], [2.076, 4.901, 18.306], [7.844, 7.808, 15.204]]}, "run_times": ["melt and quench of 2 cells with the learned potential PET-MAD, 64 runs (164 atoms): 2,019 to 6,539 s each on 4 vCPUs (AMD EPYC, Intel Xeon).", "r²SCAN relaxation, 128 runs (164 atoms): 152 to 1,283 s each on 16 vCPUs (AMD EPYC, Intel Xeon).", "HSE06 single point, 3 runs (164 atoms): 629 to 732 s each on 16 vCPUs (AMD EPYC)."]}